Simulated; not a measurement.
{"film": "amorphous In–Zn oxide (In:Zn = 1:5)", "defect": "an oxygen vacancy", "method": "Plane-wave PAW DFT in VASP 6.6.1, with the potentials In_d, Ga_d_GW, Zn, O and H, at 450 eV, in a periodic amorphous cell of about 72 metal atoms, made self-consistent at the one k-point (¼, ¼, ¼). Each run begins with a rough one in PBEsol, which in a charged cell gives a BRMIX warning, as it starts from neutral atoms. Every run is a single point at a structure that r²SCAN relaxed in our DFT code, in a cell that a learned potential had quenched. A defect's structure is a minimum from a search about one site. It needn't be the lowest there, nor its charge the stable one. The cell has one defect for about 100 O, and a uniform background cancels any charge. Its O are matched to the perfect film's by the least movement, which also names any vacant site, and a distance from the defect is from the nearest of that site and its H. r²SCAN and LAK are meta-GGAs, and HSE06 is a screened hybrid. A quadrupole coupling, as NMR sees it, is C_Q = eQV_zz/h, where V_zz is the largest principal value in size of the electric field gradient at the nucleus, with the atoms at rest and no spin. η is that tensor's asymmetry, from 0 to 1, and near 1 the sign of C_Q means little. Q is 2.85783 for ²H, −25.58 for ¹⁷O, 772 for ¹¹⁵In, 107 for ⁷¹Ga and 122 for ⁶⁷Zn, in mb (Pyykkö, Mol. Phys. 116, 1328, 2018), the last good to 8%. The cores are frozen, so their polarisation is left out. The atoms described are any H, any hydroxyl's O, the nearest metal to any H on metal and, where electrons are trapped, the nearby metal or pair of metals whose spheres gain most s electrons in r²SCAN. Beside an H, those must also match the metals that hold the electrons in our DFT code. If that leaves no O or no metal, the most changed one is added, which is that within 4 Å whose 1s level the defect moves most, up or down. In, Ga and Zn count as bonded to O within 2.65, 2.35 and 2.5 Å, and to H within 2.45, 2.2 and 2.25, and H to O within 1.3.", "film's_making": "The film is modelled by 6 cubic, periodic and stoichiometric cells of 150 atoms, with no surface and no hydrogen of their own. A learned potential cooled each from a melt, at 30 K/ps from 1,900 to 700 K, at no pressure. Most compositions were cooled more slowly, but those like this one then tend to crystallise. 2 more of this film's cells were dropped for beginning to crystallise. r²SCAN relaxed the cells to zero pressure, though a cube keeps a shear stress of about 1 GPa, and aged them: it put a vacancy (neutral, and +2) or a proton at each O, or a hydride beside each metal atom, relaxed, undid that and relaxed again, and kept any form that was over 0.04 eV lower with no O–O or metal–metal bond. A wider search can still find lower ones. A sputtered or ALD film isn't made so, and its structure may differ.", "known_errors": "Against PySCF's r²SCAN with all electrons in 11 small molecules, the gradients at In, Ga and Zn were on average 10 to 12% too small with the usual potentials, and 2 to 4% with semicore ones, which free the next s and p shells. With either they were about 4% too small at O, and 3% too large at H. In four cells of amorphous InGaZnO₄, semicore potentials raised In's by 10%, Ga's by 9% and Zn's by 4%. No value here is corrected for that. In five defects' cells with the usual potentials, a cutoff of 600 eV or four k-points moved an element's in r²SCAN by under 1% on average. No larger cell was tried, and no second code has repeated a film.", "lab_check": "Against seven measured couplings of Zn, Ga and O in crystalline oxides and hydroxides, r²SCAN's median miss was 20%, which misses our bar of 15%, LAK's 20% and HSE06's 18%. r²SCAN's were 20 to 26% too small at three Ga, 43% at the one Zn, and up to 17% too large at three O. With semicore potentials, which we tried afterwards, its median miss was 18%. We found none at In or H, or in a film.", "series": "Quadrupole couplings: oxygen vacancies in amorphous In–Zn oxide (In:Zn = 1:5)", "cell": {"name": "cell 2, site 143", "atoms_with_no_defect": "In12 Zn60 O78", "side_Å": 12.24, "film's_density_g/cm³": 5.92}, "charge": "0", "metals_about_the_vacant_site_in_the_perfect_film": "InZn3", "atoms_within_4_Å_of_the_defect_or_described_below,_by_their_numbers_in_this_cell,_xyz_in_Å": "the vacant site: 0.00 0.00 0.00; Zn 14: -0.57 -1.43 -0.43; Zn 29: 0.39 -0.08 1.66; In 6: -1.79 1.05 0.66; Zn 68: 1.90 0.78 -1.56; O 78: -1.19 1.96 -1.26; O 116: 1.12 -2.52 -0.37; O 123: -0.54 1.69 2.26; O 147: -1.18 -1.40 -2.25; O 107: 2.26 0.15 1.87; Zn 37: -1.79 0.49 -2.46; O 106: -0.56 -1.17 2.94; Zn 50: 2.82 -1.67 -0.70; O 146: -2.10 -2.79 0.17; O 93: 1.22 0.22 -3.28; O 120: -3.17 -0.39 1.45; Zn 23: 0.28 3.24 -1.39; Zn 44: -1.16 -2.80 1.89; O 82: 2.19 2.58 -1.17; O 148: 3.59 0.14 -0.70; Zn 16: 0.30 -1.46 -3.59", "about_this_form": ["In r²SCAN this form's highest filled level lies 0.3 to 0.7 eV under the conduction edge. "], "nuclei": [{"nucleus": "¹⁷O of atom 148", "is": "the most changed O within 4 Å", "neighbours_(and_how_many_O_each_metal_has)": "Zn at 1.97 Å (4 O), Zn at 1.98 Å (4 O), Zn at 2.00 Å (3 O), In at 2.14 Å (5 O)", "from_the_defect_Å": 3.66, "in_the_perfect_film": "Zn at 1.96 Å (4 O), Zn at 1.98 Å (5 O), In at 2.13 Å (5 O), Zn at 2.23 Å (4 O)", "moved_from_there_Å": 0.03, "in_the_perfect_film_in_r²SCAN": {"C_Q_MHz": -2.96, "η": 0.8}, "C_Q_MHz": {"r²SCAN": -3.13, "LAK": -3.02, "HSE06": -3.21}, "η": {"r²SCAN": 0.52, "LAK": 0.5, "HSE06": 0.55}}, {"nucleus": "⁶⁷Zn of atom 14", "is": "a metal with a share of the trapped electrons", "neighbours": "O at 1.93, 2.01 and 2.13 Å; nearest metal Zn at 2.66 Å", "from_the_defect_Å": 1.6, "in_the_perfect_film": "O at 1.91, 1.96, 1.97 and 2.01 Å; nearest metal Zn at 2.76 Å", "moved_from_there_Å": 0.41, "s_electrons_gained_in_r²SCAN": 0.06, "in_the_perfect_film_in_r²SCAN": {"C_Q_MHz": 15.3, "η": 0.81}, "C_Q_MHz": {"r²SCAN": -17.0, "LAK": -17.3, "HSE06": -17.4}, "η": {"r²SCAN": 0.62, "LAK": 0.68, "HSE06": 0.69}}, {"nucleus": "¹¹⁵In of atom 6", "is": "a metal with a share of the trapped electrons", "neighbours": "O at 2.13, 2.14, 2.14 and 2.21 Å; nearest metal Zn at 2.66 Å", "from_the_defect_Å": 2.18, "in_the_perfect_film": "O at 2.10, 2.14, 2.14, 2.19 and 2.23 Å; nearest metal Zn at 2.87 Å", "moved_from_there_Å": 0.15, "s_electrons_gained_in_r²SCAN": 0.06, "in_the_perfect_film_in_r²SCAN": {"C_Q_MHz": 169, "η": 0.54}, "C_Q_MHz": {"r²SCAN": 134, "LAK": -130, "HSE06": 135}, "η": {"r²SCAN": 0.93, "LAK": 0.99, "HSE06": 0.98}}], "other_atoms_within_4_Å": {"columns": "the atom (and its neighbours), its distance from the defect in Å, C_Q in MHz in the perfect film in r²SCAN, the same here in r²SCAN, LAK and HSE06, and η here in r²SCAN", "rows": ["Zn 29 (3 O, was 4 O) 1.71 -20.2 -20.7 -20.4 -21.1 0.61", "Zn 68 (3 O, was 4 O) 2.58 22.5 40.6 41.4 41.4 0.50", "O 78 (InZn3) 2.62 -2.50 -2.63 -2.49 -2.71 0.66", "O 116 (Zn4) 2.79 1.58 1.53 1.46 1.55 0.19", "O 123 (InZn3) 2.87 3.17 2.77 2.56 2.90 0.93", "O 147 (Zn4) 2.90 2.02 -2.10 -2.05 -2.08 0.85", "O 107 (InZn2, was InZn3) 2.94 3.83 4.17 3.94 4.32 0.40", "Zn 37 (4 O) 3.08 21.2 19.1 19.5 19.4 0.53", "O 106 (Zn4) 3.21 2.21 -2.10 -1.99 -2.06 0.89", "Zn 50 (4 O) 3.35 25.1 24.3 24.6 24.6 0.85", "O 146 (InZn3) 3.50 -3.65 -3.92 -3.85 -4.09 1.00", "O 93 (Zn4) 3.50 -1.67 -2.65 -2.55 -2.70 0.33", "O 120 (In3Zn) 3.51 3.30 3.18 2.99 3.28 0.43", "Zn 23 (4 O) 3.53 14.3 14.6 15.0 15.0 0.27", "Zn 44 (4 O) 3.57 14.9 -15.7 -16.0 -16.4 0.91", "O 82 (Zn4) 3.58 -2.60 2.67 2.48 2.84 0.71", "Zn 16 (4 O) 3.88 -17.5 15.3 15.6 -15.8 0.96"]}, "run_times": ["r²SCAN ground state, with core levels and field gradients, in VASP, 2 runs (149 to 150 atoms): 463 s each on 16 vCPUs (AMD EPYC, Intel Xeon).", "LAK ground state, with core levels and field gradients, in VASP (149 atoms): 671 s on 16 vCPUs (AMD EPYC).", "HSE06 ground state, with core levels and field gradients, in VASP (149 atoms): 1,528 s on 16 vCPUs (AMD EPYC)."]}